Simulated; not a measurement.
{"formula": "Ba2Sn7", "space_group": "R-3m", "property": "Mössbauer parameters", "of": {"nucleus": "119Sn"}, "method": {"name": "r²SCAN", "program": "dft", "known_error": "In our tests its isomer shifts missed 27 measured ones by 0.12 mm/s on average, and its splittings were typically a quarter off, and too large for tin(II)."}, "notes": ["The parameters are for atoms at rest. Velocities are for the γ ray of 23.87 keV. The splitting has the sign of eQVzz, for the excited level's tabulated quadrupole moment Q of −132 mb (Stone, IAEA, INDC(NDS)-0833, 2021). A site's number counts its element's sites in the structure's order.", "The isomer shift is against CaSnO₃ or SnO₂, from the density at the nucleus by a straight line that is fitted to the measured shifts of 27 sites. How well it ranks similar crystals hasn't been tested.", "Spin–orbit coupling is left out, which can move the gradients at and beside Sn. In our tests it moved some heavy elements' by next to nothing, and Bi's in Bi₂Se₃ by over half.", "The remaining notes are on the crystal's structure and ground state.", "r²SCAN puts grey tin, the reference for Sn, about 0.1 eV per atom too far below white tin, the metal (against the real difference in Mehl et al., arXiv:2010.07168). So a metal's formation energy can be about 0.1 eV too high for each Sn atom, as our fit to measured intermetallics also finds, with a wide scatter. That changes its energy above the hull only where elemental Sn is a competing phase."], "structure": {"cell": {"a": 6.481, "c": 47.476}, "sites": [["Ba", "6c", 0, 0, 0.3502], ["Ba", "6c", 0, 0, 0.4463], ["Sn", "3a", 0, 0, 0], ["Sn", "6c", 0, 0, 0.1107], ["Sn", "6c", 0, 0, 0.2219], ["Sn", "9d", 0.5, 0, 0.5], ["Sn", "18h", 0.1654, 0.8346, 0.9434]], "relaxed_in": "r²SCAN", "starting_structure": "a calculated one from the Alexandria database"}, "values": {"sites": {"Sn1": {"isomer_shift_mm_per_s": 2.51, "quadrupole_splitting_mm_per_s": -1.55, "Vzz_1e21_V_per_m2": 18.7, "asymmetry": 0, "Vzz_axis": "along c"}, "Sn2": {"isomer_shift_mm_per_s": 2.87, "quadrupole_splitting_mm_per_s": -0.28, "Vzz_1e21_V_per_m2": 3.43, "asymmetry": 0, "Vzz_axis": "along c"}, "Sn3": {"isomer_shift_mm_per_s": 2.78, "quadrupole_splitting_mm_per_s": -0.41, "Vzz_1e21_V_per_m2": 4.91, "asymmetry": 0, "Vzz_axis": "along c"}, "Sn4": {"isomer_shift_mm_per_s": 2.7, "quadrupole_splitting_mm_per_s": 0.47, "Vzz_1e21_V_per_m2": -5.57, "asymmetry": 0.41, "Vzz_axis": "at right angles to c"}, "Sn5": {"isomer_shift_mm_per_s": 2.56, "quadrupole_splitting_mm_per_s": -0.7, "Vzz_1e21_V_per_m2": 8.1, "asymmetry": 0.54, "Vzz_axis": "at 69° to its shortest bond (to Sn)"}}, "mean_isomer_shift_mm_per_s": 2.66}, "ground_state": {"method": "r²SCAN", "program": "dft", "energy_above_hull_meV_per_atom": 178, "magnetic_order": "none"}, "notes_on_the_results": {"notes": ["At Sn3, a coarser mesh of k-points changes the quadrupole splitting by 0.02 mm/s.", "At Sn4, a coarser mesh of k-points changes the quadrupole splitting by 0.03 mm/s.", "By Löwdin's projections, Sn1's valence shell holds 1.55 s and 2.59 p electrons, of which the p orbital along the axis of Vzz holds 0.69 electrons, and the two across it 0.95 each on average; Sn4's valence shell holds 1.62 s and 2.45 p electrons, of which the p orbital along the axis of Vzz holds 0.90 electrons, and the two across it 0.77 each on average; Sn5's valence shell holds 1.57 s and 2.52 p electrons, of which the p orbital along the axis of Vzz holds 0.75 electrons, and the two across it 0.89 each on average. These counts move charge from anions to cations, so they compare only between sites with like neighbours, and to about 0.03 electron. In our tests such counts followed large changes of a gradient, but not always those of about 10%. In a few test crystals an s electron was worth about +3.6 mm/s of shift, and a p electron −0.4."]}, "run_times": {"this_property": ["r²SCAN single point with electric field gradients, 2 runs (18 atoms): 24 s (200 k-points) and 33 s (432 k-points) on 16 vCPUs (Intel Xeon).", "r²SCAN single point (18 atoms, 200 k-points): 25 s on 16 vCPUs (Intel Xeon).", "Together these used 22 vCPU-minutes."]}}